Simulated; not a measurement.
{"formula": "SrRh12Si6", "space_group": "R-3m", "property": "orbital make-up of the electronic states", "method": {"name": "r²SCAN, with Löwdin's projections of the states", "program": "our DFT code", "known_error": "In our tests on 61 crystals, our DFT code and VASP agreed within 0.05 eV on a centre and 1 point on a share nine times in ten, but another choice of orbitals often changes a share by 10 to 60% of itself, and typically moves a centre by 0.1 eV, or by 0.3 for an early metal's d and 0.7 for a metal's p."}, "notes": ["Our DFT code projects the states on free atoms' orbitals, made orthogonal by Löwdin's method, and our own script averages over energy, so counts and shares are approximate.", "A shell's centre is the mean energy of the middle 80% of its filled states, over all its element's atoms, and its marks are the means around their 10% and 90% points. Its count includes its share of the bonds, so a formally empty shell has one too.", "Energies are from the Fermi level, and states are counted down to −12 eV, or −17 for Si 3p. A shell may have gaps between its marks, so its centre is a mean and needn't be a level. Weight in a distant band can pull a mark far out, and the centre too.", "Densities of states are of both spins, and are converged to about 5%, except beside narrow peaks and in dips. Those at the Fermi level are averaged over about 0.1 eV, so beside a steep edge they take in its tail.", "The rest of the states lies in shells that aren't named, such as most elements' outer s, or in no orbital, as between the atoms. Most metals' empty p shells aren't projected on, so their neighbours' counts and shares take in part of that weight.", "The empty d shell of Sr is projected on for the shares, and not for the counts.", "The d shell of Sr is wide enough to take in part of the neighbours' states, so its weight at the Fermi level can be too high."], "structure": {"cell": {"a": 11.003, "c": 8.265}, "sites": [["Sr", "3a", 0, 0, 0], ["Rh", "18g", 0.3678, 0, 0.5], ["Rh", "18h", 0.0864, 0.9136, 0.3606], ["Si", "18h", 0.1455, 0.8545, 0.6123]], "relaxed_in": "r²SCAN", "starting_structure": "a calculated one from the Alexandria database"}, "values": {"filled_shells": {"Rh 4d": {"electrons_per_atom": 8.4, "centre_eV": -2.82, "lower_mark_eV": -5.3, "upper_mark_eV": -0.7}, "Si 3p": {"electrons_per_atom": 2.6, "centre_eV": -4.43, "lower_mark_eV": -6.3, "upper_mark_eV": -1.7}}, "states_at_the_fermi_level_per_eV_per_atom": 0.5, "mean_states_per_eV_per_atom_in_ranges_from_the_fermi_level": {"−1.5 to 0 eV": 0.92, "−0.3 to 0 eV": 0.62, "0 to 0.3 eV": 0.52, "0 to 1.5 eV": 0.4}, "shares_at_the_fermi_level_percent": {"Rh 4d": 84, "Si 3p": 6, "Sr 4d": 2, "the rest": 8}, "states_at_the_fermi_level_per_eV_per_atom_of_its_element": {"Sr 4d": 0.17, "Rh 4d": 0.66, "Si 3p": 0.093}}, "ground_state": {"method": "r²SCAN", "program": "our DFT code", "energy_above_hull_meV_per_atom": 15, "magnetic_order": "none"}, "notes_on_the_results": {"notes": ["Within 1.5 eV of the Fermi level the density of states, per eV and atom and averaged over about 0.1 eV, is highest (1.33) at the lower end of that range. Within 1.5 eV of the Fermi level it is lowest (0.27) at +1.35 eV."]}, "run_times": {"this_property": ["Our DFT code, r²SCAN single point with density of states, 2 runs (19 atoms, 6×6×6 k-mesh, 11×11×11 k-mesh for the density of states): 44 to 53 s each on 16 vCPUs (AMD EPYC).", "Of these, the runs added for the analysis of the shells (methods run: r²SCAN) used 14 vCPU-minutes.", "Of these, the runs added for the analysis of the Fermi level (methods run: r²SCAN) used 12 vCPU-minutes.", "A calculation may also rest on runs that weren't added for it."]}}